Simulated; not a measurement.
{"formula": "MgNi2O3(O2)", "space_group": "Cmcm", "property": "magnetic ground state among collinear orders", "method": {"name": "r²SCAN", "program": "dft", "known_error": "On oxides and halides that come out as metals without a U in our tests, it told rightly whether a magnet has a net moment or is an antiferromagnet in 25 of 44, and gave moments to 32 of 38 that have no magnetic order. Its competing phases and elements may have used any of our builds. Put on one zero, their energies agreed within 0.13 meV per atom in nine of ten, but about one magnetic run in fifty ended in another state."}, "notes": ["The moments are spins alone, and a site's is that within a sphere whose radius is about 0.4 of its atom's shortest bond.", "A label such as O2 counts that element's sites, in the structure's order.", "Plain r²SCAN's moments in the antiferromagnetic metals that we tested were about right where the measured ones are large, but 1 to 2 μB too high where those are about 2 μB or less. Plain r²SCAN also gives moments, small or large, to many metals that have no magnetic order."], "caution": "Some of these results are doubtful; see the notes after them.", "values": {"magnetic_order": "antiferromagnetic", "kind_of_order_is_decided_in_this_method": false, "net_moment_μB_per_formula_unit": 0.0, "site_moments_μB": {"Ni": [1.16, -1.16], "O2": [0.31, -0.31], "O3": [0.03, -0.03]}, "list_of_orders": [{"order": "the ground state's order (spins opposed in none of the Ni–Ni pairs at 2.76 Å, none at 3.14 Å, none at 3.75 Å and 1/5 at 5.49 Å)", "energy_meV_per_magnetic_atom": -1.2}, {"order": "parallel spins", "energy_meV_per_magnetic_atom": 0}, {"order": "spins opposed in all of the Ni–Ni pairs at 2.76 Å, none at 3.14 Å, none at 3.75 Å and 4/5 at 5.49 Å", "energy_meV_per_magnetic_atom": 7.4}, {"order": "spins opposed in all of the Ni–Ni pairs at 2.76 Å, none at 3.14 Å, none at 3.75 Å and all at 5.49 Å", "energy_meV_per_magnetic_atom": 7.9}, {"order": "spins opposed in half of the Ni–Ni pairs at 2.76 Å, none at 3.14 Å, all at 3.75 Å and 2/5 at 5.49 Å", "energy_meV_per_magnetic_atom": 58}]}, "structure": {"cell": {"a": 3.752, "b": 10.539, "c": 10.321}, "sites": [["Mg", "4c", 0, 0.0931, 0.25], ["Ni", "8f", 0, 0.2575, 0.598], ["O", "4c", 0, 0.6457, 0.25], ["O", "8f", 0, 0.0941, 0.6831], ["O", "8f", 0, 0.2047, 0.0779]], "relaxed_in": "r²SCAN", "starting_structure": "a calculated one from the Alexandria database"}, "ground_state": {"method": "r²SCAN", "program": "dft", "energy_above_hull_meV_per_atom": 232}, "notes_on_the_results": {"notes": ["By their coarse meshes of k-points, the list's energies can be several meV off.", "Another structure of this formula, one from the Materials Project in space group P2_1/m, lies 48 meV per atom below the crystal.", "The magnetic order is undecided, since the lowest states are too close to rank with confidence. One of them has a net moment of 3.4 μB per formula unit, and the values are for another. Spins are parallel out to 4.89 Å, and opposed in 1/5 of the Ni–Ni pairs at 5.49 Å and in all at 5.59 Å. The spins form alternating (010) layers, 5.3 Å apart. The pairs that O bridges at over 140° are Ni–O–Ni at 3.75 Å (153°), all parallel.", "This is the lowest state found from 21 collinear starts. The list's distances and energies, per Ni, are from rougher runs with fewer k-points, on the structure relaxed from parallel spins. With the full k-points, and relaxed only where that promised a gain, this state lies 1.3 meV per Ni below parallel spins. Relaxing this order promised next to no gain, so its structure is the one to which the parallel start relaxed. The list leaves out further states, from +23 up.", "The crystal's O₂ or O₃ groups have unpaired electrons, which r²SCAN spreads into a band. The superoxides of K, Rb and Cs are really insulators (Kováčik et al., 2012, arXiv:1206.1423), and this crystal may well be one too."]}}